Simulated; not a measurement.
{"title": "A matched pair for the selective deposition of Al₂O₃: AlEt₃, with BuSH as the inhibitor, on Cu(111) and on SiO₂", "precursor": "AlEt₃ [triethylaluminium]", "inhibitor": "BuSH [butanethiol]", "co-reactant": "H₂O [water]", "series": ["Selective deposition: AlEt₃ [triethylaluminium], after BuSH [butanethiol], on two surfaces. The first is each member in turn, and the second is amorphous SiO₂ with 4.1 OH per nm²", "Selective deposition: each precursor, after BuSH [butanethiol], on two surfaces. The first is bare Cu(111), and the second is amorphous SiO₂ with 4.1 OH per nm²"], "method": "Plane-wave PAW DFT, on periodic slabs. Learned potentials quenched any glass and proposed the poses and paths, and r²SCAN+rVV10 refined the lowest, so it gives the structures, bond lengths and charges. The other functionals' energies are single points on those structures, with hybrids only where the slab has a gap. A lower pose or path may exist, and only a few sorts of first reaction were searched. On a layer those were up to three sorts at what is left of the surface, and one attack on the inhibitor.", "known_errors": "Such calculations failed our test of whether they predict a measured selectivity. A kinetic rule, which we fixed beforehand, turned their energies into a call of growth on one surface, on the other, or with no selectivity. It was right for 22 of 50 published cases (44%), where always saying “no selectivity” is right for 25. Of the 25 selective cases it got 6 and had 3 backwards, and it called 9 of the other 25 selective. Where all the functionals agreed it was right for 19 of 38. On 24 further cases it got 11, as does that same guess. This tests the slabs, the energies and that rule together, and says nothing of any one energy's accuracy. The simpler comparisons of rates that are given here weren't tested themselves, and neither they nor the methods' agreement should be read as a forecast of whether or where a film grows. Each surface is one small, ideal patch, which is taken to stay as it is. A rate is that of the most reactive site that was found, however scarce, so a face with few such sites can seem as reactive as one with many. Steps, grain boundaries, dirt, later reactions, the precursor's decomposition in the gas and the growth of nuclei are left out, so a ratio of first steps' rates isn't a film's selectivity. This method's transition states missed our check against measurements: r²SCAN+rVV10 put 18 of 19, mostly of small molecules on silicon and metals, lower against the gas than experiments do, and was off by 0.38 eV on average (76% of their mean size, or 3.7 decades in a rate at 250 °C), and rev-vdW-DF2 by 0.30 eV (59%). A second check judged r²SCAN+rVV10's mean errors by pass marks that we fixed beforehand. Its measurements are mostly of small molecules, and its desorptions mostly of weakly bound ones, near 200 K. The 55 free-energy barriers to desorption from metals were 22% off, mostly too high, which passes, but is no better than guessing one value for all (rev-vdW-DF2 was 30% off, mostly too low, and misses). Without Au and Ag r²SCAN+rVV10's error is 32%, which would miss. The 31 on bare oxides and graphite were 18% off, which passes (rev-vdW-DF2 was 29% off, and misses). The 20 prefactors of desorption were 1.5 decades off, mostly too high, which only just passes, but is no better than guessing one value for all. The 16 free-energy barriers to a first reaction on metals were 26% off, mostly too low, which misses (rev-vdW-DF2 was 26% off, mostly too low, and misses). The 14 free-energy barriers to a layer's decomposition on metals were 51% off, mostly too high, which misses, and is no better than guessing one value for all (rev-vdW-DF2 was 50% off, and misses). The worst was four times too high, in a perfect layer that left its fragments no free site, and 3 more layers gave no value. The 10 chances that a precursor reacts at a collision were 4.2 decades off, too high in 8, which misses, and is no better than guessing one value for all (rev-vdW-DF2 was 4.0 decades off, too high in 8, and misses). About half of those references are our estimates from the dose that saturates a face, whereas the calculation is for its best site. The 12 chances that H₂ or CH₄ reacts at a collision with a metal were 1.6 decades off, too high in 12, which passes (rev-vdW-DF2 was 1.0 decades off, too high in 10, and passes). The 43 full layers' densities were 27% off, which misses. On metals the outcome was right for 42 of 43 molecules that react on heating, and 18 of 27 that leave whole, which misses. Another 5 of its slowest cases hadn't ended. No rate was checked for a precursor of Mo, Ru or Hf, on a native oxide, or for any precursor on a layer. The SiO₂ slab isn't in its lowest form. The values here count from the slab as it was prepared, unless they say otherwise.", "definitions": "Energies are electronic ones, in eV, with no zero-point term. A binding energy, a top and a reaction energy count from the surface and the molecule apart, and are negative where they lie lower. A reaction's top is its highest saddle, or what stands in for one, and its products may lie higher still. Its barrier is that top above the whole molecule's bound state, as it's given. No barrier was searched between that state and the gas or a path's start, so the desorption barrier is taken as the binding's size. A reaction's values are those of the site where its path was followed, and its product may lie lower at another. A table of the fastest reaction's rates takes each method's own fastest at each temperature. But on a layer each reaction's way in from the gas was followed too, and gives the top where it's the harder step. A layer's loss counts from the intact layer, with any co-reactant apart. It's that of one of the better-held molecules, so a weaker one may go sooner, and the last ones later. A method that has no value for it is given r²SCAN+rVV10's in the fates. Those and the uptakes are a freshly dosed layer's, before any co-reactant. A star marks what is bound to the surface, and ·H a molecule or ligand that has taken up a hydrogen.", "rates": {"about": "Rates are by transition-state theory, from each named method's energies on r²SCAN+rVV10's structures, with a value for each temperature. The spread is the range of the methods' logarithms. rev-vdW-DF2 and optB88-vdW are close kin, so their agreement shows little. Gases are ideal, with their translation, rigid rotation, symmetry number and spin. Calculated vibrations are r²SCAN+rVV10's harmonic ones, of the whole molecule and of the surface's light atoms that it engages. A small imaginary one counts as real, and any under 50 cm⁻¹ is raised to that. Estimated vibrations come from a rule of ours, which turns a gas's rigid motions into soft vibrations and is fitted to calculated ones, so their prefactors are only typical ones. On 919 calculated states, most of them outside that fit, it misses the free energy's thermal part by 12% on average (about 13-fold in a rate at 280 °C), and by far more with bulky ligands, so it's shifted to match a like calculated state where there is one. For a bulky precursor that is bonded or reacting on an insulator's layer, that shift instead comes from fits of ours to how tightly its structure is held, made on about 4,000 calculated states. With each face left out in turn, they miss those states' thermal part by 5% on average (about threefold in a rate at 250 °C). They're less sure in the most crowded states, and at a top that is no saddle. On a conductor's layer the same fits are used, and are less sure, since they were made on insulators. They're corrected there by half of their mean miss on the clean face, for that precursor or else for others. Every site is taken to cover 0.2 nm², to match the calculated one, to ignore its neighbours and to trap each molecule that strikes it while it's empty. Desorption follows from that by detailed balance. “At once” marks a constant over kT/h, about 10¹³ s⁻¹, where this theory fails and no spread is given. A reaction's rate is how fast an unreacted site is converted for good, if that were its only reaction. A product can fall back until its by-product leaves, or until a further step uses it up, which is assumed to take a second. Only the time that a site spends unreacted is counted, so a rate can exceed that step's. A layer's group that leaves as a molecule counts as lost only once it's in the gas. An H atom that splits off an arriving molecule on a metal is assumed not to return. The rate includes the wait for a molecule, so it can't exceed the collisions, and methods that all reach that limit may still differ on the barrier. Tunnelling, other conformers and a weakly bound molecule's free gliding are left out, so the spread isn't the whole error. These are single steps on an ideal face, and not rates of growth.", "celsius": [150, 250, 350], "pressures_Pa": {"precursor": 10, "inhibitor": 100, "co-reactant": 100}}, "surfaces": {"Cu(111)": {"is": "bare Cu(111)", "work_function_eV": {"r²SCAN+rVV10": 4.93}}, "SiO₂": {"is": "amorphous SiO₂ with 4.1 OH per nm²", "note": "This is one patch of 1.5 nm² of one glass, whose sites differ from each other and from other patches'. It has strained small rings, and hollows about 5 Å deep.", "slab's_band_edges_from_the_vacuum_eV": {"r²SCAN+rVV10": {"highest_filled": -8.15, "lowest_empty": -1.93}, "HSE06-D3(BJ)": {"highest_filled": -9.09, "lowest_empty": -1.75}}}}, "precursor_on_the_clean_surfaces": {"Cu(111)": {"cell": "0.88 nm², 64 atoms before the gas, 4×4 k-points and 510 eV", "doubts": ["Some of these results are doubtful; see the notes after them."], "whole_molecule": {"held_by": "3 bonds between its Al and the face's Cu and 1 bond between its C and the face's Cu", "shortest_distances_Å": {"its Al to the face's Cu": 2.53, "its C to the face's Cu": 2.18}, "its_most_stretched_bond": "Al–C, by 11%", "binding_energy_eV": {"r²SCAN+rVV10": -1.45, "rev-vdW-DF2": -1.02, "optB88-vdW": -1.1, "spread": "0.43 eV (30%)"}, "vibrations": "calculated", "desorption": {"log10_prefactor_per_second_at_250_C": 18.4, "log10_rate_constant_per_second": {"r²SCAN+rVV10": [1.6, 4.8, 7.0], "rev-vdW-DF2": [6.7, 9.0, 10.5], "optB88-vdW": [5.8, 8.2, 9.8], "spread": [5.1, 4.2, 3.5]}}}, "fastest_reaction_by_r²SCAN+rVV10_at_250_C": {"equation": "AlEt₃ → C₆H₁₄Al* + H*, by C–H scission", "doubts": ["Some of these results are doubtful; see the notes after them."], "sort": "scission of one of its C–H bonds", "lengths_at_its_top_Å": {"C–H, parting": 2.58}, "bader_charge_of_the_gas's_atoms_at_its_end_e": -0.46, "barrier_eV": {"r²SCAN+rVV10": 0.97, "rev-vdW-DF2": 0.94, "optB88-vdW": 0.93, "spread": "0.04 eV (4%)"}, "reaction_energy_eV": {"r²SCAN+rVV10": -1.15, "rev-vdW-DF2": -0.59, "optB88-vdW": -0.58, "spread": "0.57 eV (50%)"}, "vibrations": "calculated", "log10_prefactor_per_second_at_250_C": 13.3, "notes_on_the_results": {"doubts": ["By r²SCAN+rVV10 at 250 °C its H could return within a second, so its rate holds only if that H is carried off.", "On its path the molecule comes near its periodic image, so the values include that contact.", "Its reaction energy is that of a lower form of the product, to which no way was calculated."]}}, "log10_rate_of_the_fastest_reaction_per_site_per_second": {"r²SCAN+rVV10": [3.3, 4.2, 3.7], "rev-vdW-DF2": [1.5, 1.0, 0.7], "optB88-vdW": [2.5, 1.8, 1.4], "spread": [1.8, 3.2, 3.0]}, "other_reactions": [{"equation": "AlEt₃ → AlEt₂* + Et*", "doubts": ["Some of these results are doubtful; see the notes after them."], "r²SCAN+rVV10": {"reaction_energy_eV": -1.42}, "notes_on_the_results": {"doubts": ["At 250 °C its product mostly falls back.", "On its path the molecule comes near its periodic image, so the values include that contact."]}}], "notes_on_the_results": {"doubts": ["The bound molecule comes within 2.8 Å of its periodic image, so its energy includes that contact."]}}, "SiO₂": {"cell": "1.45 nm², 101 atoms before the gas, 1×1 k-points and 540 eV", "whole_molecule": {"held_by": "1 bond between its Al and the face's O", "shortest_distances_Å": {"its Al to the face's O": 1.97}, "bader_charge_of_the_bound_molecule_e": 0.06, "binding_energy_eV": {"r²SCAN+rVV10": -1.25, "rev-vdW-DF2": -1.03, "optB88-vdW": -1.23, "HSE06-D3(BJ)": -1.24, "ωB97M-V": -1.19, "spread": "0.22 eV (18%)"}, "vibrations": "calculated", "desorption": {"log10_prefactor_per_second_at_250_C": 19.8, "log10_rate_constant_per_second": {"r²SCAN+rVV10": [6.0, 8.6, 10.4], "rev-vdW-DF2": [8.5, 10.7, 12.1], "optB88-vdW": [6.2, 8.8, 10.6], "HSE06-D3(BJ)": [6.1, 8.7, 10.5], "ωB97M-V": [6.7, 9.2, 10.9], "spread": [2.5, 2.1, 1.7]}}}, "fastest_reaction_by_r²SCAN+rVV10_at_250_C": {"equation": "O–H* + AlEt₃ → O–AlEt₂* + C₂H₆", "sort": "exchange of its Et with the face's O–H", "lengths_at_its_top_Å": {"O–H, parting": 1.13, "Al–C, parting": 2.09, "H–C, forming": 1.54, "Al–O, forming": 2.93}, "barrier_eV": {"r²SCAN+rVV10": 0.23, "rev-vdW-DF2": 0.15, "optB88-vdW": 0.12, "HSE06-D3(BJ)": 0.23, "ωB97M-V": 0.31, "spread": "0.19 eV (83%)"}, "top_eV": {"r²SCAN+rVV10": -1.02, "rev-vdW-DF2": -0.88, "optB88-vdW": -1.11, "HSE06-D3(BJ)": -1.01, "ωB97M-V": -0.88, "spread": "0.23 eV (23%)"}, "reaction_energy_with_the_by_product_in_the_gas_eV": {"r²SCAN+rVV10": -2.68, "rev-vdW-DF2": -2.56, "optB88-vdW": -2.77, "HSE06-D3(BJ)": -2.71, "ωB97M-V": -2.66, "spread": "0.21 eV (8%)"}, "the_same_with_the_product_settled_to_a_lower_form_which_the_rates_do_not_use_eV": {"r²SCAN+rVV10": -2.95, "rev-vdW-DF2": -2.71, "optB88-vdW": -2.92, "HSE06-D3(BJ)": -2.88, "ωB97M-V": -2.91, "spread": "0.24 eV (8%)"}, "desorption_barrier_of_the_by_product_eV": {"r²SCAN+rVV10": 0.27, "rev-vdW-DF2": 0.23, "optB88-vdW": 0.3, "HSE06-D3(BJ)": 0.27, "ωB97M-V": 0.26, "spread": "0.07 eV (26%)"}, "vibrations": "calculated", "log10_prefactor_per_second_at_250_C": 13.3}, "log10_rate_of_the_fastest_reaction_per_site_per_second": {"r²SCAN+rVV10": [4.4, 4.3, 4.3], "rev-vdW-DF2": [4.4, 4.3, 4.2], "optB88-vdW": [4.4, 4.3, 4.3], "HSE06-D3(BJ)": [4.4, 4.3, 4.3], "ωB97M-V": [4.4, 4.3, 4.2], "spread": [0.0, 0.0, 0.1]}}}, "inhibitor_on_the_clean_surfaces": {"Cu(111)": {"cell": "0.88 nm², 64 atoms before the gas, 4×4 k-points and 510 eV", "whole_molecule": {"held_by": "1 bond between its S and the face's Cu", "shortest_distances_Å": {"its S to the face's Cu": 2.34}, "bader_charge_of_the_bound_molecule_e": 0.05, "binding_energy_eV": {"r²SCAN+rVV10": -1.14, "rev-vdW-DF2": -0.9, "optB88-vdW": -1.0, "spread": "0.24 eV (21%)"}, "vibrations": "calculated", "desorption": {"log10_prefactor_per_second_at_250_C": 17.3, "log10_rate_constant_per_second": {"r²SCAN+rVV10": [4.6, 7.0, 8.7], "rev-vdW-DF2": [7.4, 9.3, 10.6], "optB88-vdW": [6.3, 8.4, 9.9], "spread": [2.8, 2.3, 1.9]}}}, "fastest_reaction_by_r²SCAN+rVV10_at_250_C": {"equation": "BuSH → SBu* + H*, by S–H scission", "doubts": ["Some of these results are doubtful; see the notes after them."], "sort": "scission of its S–H bond", "lengths_at_its_top_Å": {"S–H, parting": 1.67}, "bader_charge_of_the_gas's_atoms_at_its_end_e": -0.68, "barrier_eV": {"r²SCAN+rVV10": 0.41, "rev-vdW-DF2": 0.47, "optB88-vdW": 0.56, "spread": "0.15 eV (37%)"}, "vibrations": "calculated", "log10_prefactor_per_second_at_250_C": 13.1, "notes_on_the_results": {"doubts": ["Its reaction energy is that of a lower form of the product, to which no way was calculated."]}}, "log10_rate_of_the_fastest_reaction_per_site_per_second": {"r²SCAN+rVV10": [5.4, 5.4, 5.3], "rev-vdW-DF2": [5.4, 5.2, 4.8], "optB88-vdW": [5.4, 5.2, 4.8], "spread": [0.0, 0.2, 0.5]}, "other_reactions": [{"equation": "BuSH → SH* + C₄H₉*", "doubts": ["Some of these results are doubtful; see the notes after them."], "notes_on_the_results": {"doubts": ["At 250 °C its product mostly falls back.", "Its reaction energy is that of a lower form of the product, to which no way was calculated."]}}]}, "SiO₂": {"cell": "1.45 nm², 101 atoms before the gas, 1×1 k-points and 540 eV", "whole_molecule": {"held_by": "2 hydrogen bonds between its S and the face's H", "shortest_distances_Å": {"its S to the face's H": 2.17}, "bader_charge_of_the_bound_molecule_e": 0.09, "binding_energy_eV": {"r²SCAN+rVV10": -0.94, "rev-vdW-DF2": -0.9, "optB88-vdW": -1.14, "HSE06-D3(BJ)": -1.03, "ωB97M-V": -0.94, "spread": "0.24 eV (26%)"}, "vibrations": "calculated", "desorption": {"log10_prefactor_per_second_at_250_C": 17.4, "log10_rate_constant_per_second": {"r²SCAN+rVV10": [7.6, 9.5, 10.8], "rev-vdW-DF2": [8.1, 9.9, 11.1], "optB88-vdW": [5.2, 7.5, 9.1], "HSE06-D3(BJ)": [6.5, 8.6, 10.0], "ωB97M-V": [7.6, 9.5, 10.8], "spread": [2.9, 2.4, 2.0]}}}, "fastest_reaction_by_r²SCAN+rVV10_at_250_C": {"equation": "OH* + BuSH → SBu* + H₂O", "sort": "condensation of its S–H with the face's O–H group", "lengths_at_its_top_Å": {"S–H, parting": 1.68, "Si–O, parting": 1.74, "H–O, forming": 1.16, "Si–S, forming": 2.47}, "barrier_eV": {"r²SCAN+rVV10": 1.61, "rev-vdW-DF2": 1.58, "optB88-vdW": 1.62, "HSE06-D3(BJ)": 1.64, "ωB97M-V": 1.73, "spread": "0.15 eV (9%)"}, "top_eV": {"r²SCAN+rVV10": 0.67, "rev-vdW-DF2": 0.68, "optB88-vdW": 0.47, "HSE06-D3(BJ)": 0.61, "ωB97M-V": 0.79, "spread": "0.32 eV (48%)"}, "desorption_barrier_of_the_by_product_eV": {"r²SCAN+rVV10": 0.2, "rev-vdW-DF2": 0.06, "optB88-vdW": 0.13, "HSE06-D3(BJ)": 0.06, "ωB97M-V": 0.17, "spread": "0.14 eV (70%)"}, "vibrations": "calculated", "log10_prefactor_per_second_at_250_C": 11.9}, "log10_rate_of_the_fastest_reaction_per_site_per_second": {"r²SCAN+rVV10": [-8.5, -7.0, -5.9], "rev-vdW-DF2": [-8.6, -7.1, -6.0], "optB88-vdW": [-6.6, -5.1, -4.3], "HSE06-D3(BJ)": [-7.8, -6.4, -5.4], "ωB97M-V": [-10.0, -8.1, -6.9], "spread": [3.4, 3.0, 2.6]}, "other_reactions": [{"equation": "BuSH → SBu* + H*, by S–H scission, opening one of the face's Si–O bonds", "notes_on_the_results": {"doubts": ["At 250 °C its product mostly falls back.", "A path with a saddle 0.12 eV lower was passed over, for its poorer product or its other stages."]}}]}}, "inhibitor_layers": {"Cu(111)": {"form": "a layer of C₄H₉S from BuSH, held by S–Cu bonds (BuSH → C₄H₉S* + ½ H₂)", "molecules_in_the_cell": 9, "molecules_per_nm2": 6.1, "height_Å": 7.9, "bonds_to_the_face": {"S–Cu": {"for_each_molecule": 3.0, "mean_Å": 2.31}}, "share_of_the_face_hidden_from_above": 0.97, "widest_opening_from_above_Å": 0.4, "widest_opening_with_one_missing_Å": 2.2, "energy_of_adding_the_first_eV": {"r²SCAN+rVV10": -1.59, "rev-vdW-DF2": -1.2, "optB88-vdW": -1.23, "spread": "0.39 eV (25%)"}, "loss_by_heat": {"equation": "C₄H₉S* → C₄H₉* + S*", "doubts": ["Some of these results are doubtful; see the notes after them."], "reaction_energy_eV": {"r²SCAN+rVV10": 1.39, "rev-vdW-DF2": 1.29, "optB88-vdW": 1.25, "spread": "0.14 eV (10%)"}, "vibrations": "calculated and estimated", "log10_rate_of_crossing_its_top_per_molecule_per_second": {"r²SCAN+rVV10": [-5.1, -1.6, 0.7], "rev-vdW-DF2": [-3.7, -0.5, 1.7], "optB88-vdW": [-3.4, -0.3, 1.9], "spread": [1.7, 1.3, 1.2]}, "notes_on_the_results": {"doubts": ["By r²SCAN+rVV10 at 250 °C its product mostly falls back, so its rate of crossing is an upper limit on its decomposing by this path.", "In C₄H₉S* → C₄H₉* + S* nothing was followed to the gas. Its products lie where the path ended, which may be far above their lowest places. So the molecule may decompose nearly as fast as it crosses that top."]}}, "loss_by_H₂O": {"equation": "C₄H₉S* + H₂O → BuSH + OH*", "doubts": ["Some of these results are doubtful; see the notes after them."], "reaction_energy_with_the_by_product_in_the_gas_eV": {"r²SCAN+rVV10": 1.75, "rev-vdW-DF2": 1.65, "optB88-vdW": 1.76, "spread": "0.11 eV (6%)"}, "the_same_with_the_product_settled_to_a_lower_form_which_the_rates_do_not_use_eV": {"r²SCAN+rVV10": 1.51, "rev-vdW-DF2": 1.42, "optB88-vdW": 1.52, "spread": "0.10 eV (7%)"}, "vibrations": "calculated", "notes_on_the_results": {"doubts": ["A stretch of its way has no located saddle, and a higher one may lie there.", "This is of H₂O's binding. No bound state of the whole molecule was found."]}}}, "SiO₂": {"form": "a layer of C₄H₉S from BuSH, held by S–Si bonds, in place of some of the face's OH (BuSH + OH* → C₄H₉S* + H₂O)", "molecules_in_the_cell": 5, "molecules_per_nm2": 3.4, "height_Å": 3.5, "bonds_to_the_face": {"S–Si": {"for_each_molecule": 1.0, "mean_Å": 2.11}}, "share_of_the_face_hidden_from_above": 0.94, "widest_opening_from_above_Å": 1.6, "widest_opening_with_one_missing_Å": 2.4, "face's_protons_left_in_the_cell": {"O–H": 1}, "energy_of_adding_the_first_eV": {"r²SCAN+rVV10": 0.24, "rev-vdW-DF2": 0.19, "optB88-vdW": 0.06, "HSE06-D3(BJ)": 0.06, "ωB97M-V": 0.2, "spread": "0.18 eV (75%)"}, "notes_on_the_results": {"doubts": ["By r²SCAN+rVV10 this form wouldn't be taken up in 100 s at 100 Pa and then stay for a second, between 100 and 300 °C, so the layer may not form.", "At 200 °C, with the inhibitor at 100 Pa and what it gives off at 0.1 Pa, this layer's free energy is about 1.7 eV a cell above that of the clean face, by r²SCAN+rVV10 and a lone molecule's thermal terms. So it would fill only with more of the inhibitor, or less of that gas."]}}}, "precursor_on_a_full_layer": {"Cu(111)": {"note": "These take the layer as given, though r²SCAN+rVV10 doesn't show it to stay at 350 °C.", "cell": "1.48 nm², with 234 atoms in the slab and its layer, 2×2 k-points and a cutoff of 510 eV", "whole_molecule": {"held_by": "no bond or hydrogen bond, going by distances", "shortest_distances_Å": {"its Al to an inhibitor's H": 2.32}, "height_of_its_Al_above_the_undisturbed_layer's_highest_heavy_atom_Å": 3.1, "bader_charge_of_the_bound_molecule_e": 0.0, "binding_energy_eV": {"r²SCAN+rVV10": -0.49, "rev-vdW-DF2": -0.46, "optB88-vdW": -0.68, "spread": "0.22 eV (45%)"}, "vibrations": "estimated", "desorption": {"log10_rate_constant_per_second": {"r²SCAN+rVV10": ["at once", "at once", "at once"], "rev-vdW-DF2": ["at once", "at once", "at once"], "optB88-vdW": [10.7, 12.0, 12.9]}}}, "fastest_reaction_by_r²SCAN+rVV10_at_250_C": {"equation": "[C₄H₉S]* + AlEt₃ → Et* + [C₄H₉S]AlEt₂, where the inhibitor's group is in square brackets", "doubts": ["Its way in between the inhibitors wasn't followed all the way from the gas, and may have a higher point.", "Some of these results are doubtful; see the notes after them."], "sort": "an attack at the S that anchors the inhibitor, with a ligand going to the face's Cu", "lengths_at_its_top_Å": {"Al–C, parting": 2.32, "Al–S, forming": 2.26}, "barrier_eV": {"r²SCAN+rVV10": 2.21, "rev-vdW-DF2": 1.98, "optB88-vdW": 1.78, "spread": "0.43 eV (19%)"}, "reaction_energy_with_the_by_product_in_the_gas_eV": {"r²SCAN+rVV10": 1.05, "rev-vdW-DF2": 0.92, "optB88-vdW": 1.02, "spread": "0.13 eV (12%)"}, "vibrations": "estimated", "log10_prefactor_per_second_at_250_C": 9.6, "notes_on_the_results": {"doubts": ["Its saddle wasn't followed down to the reactants and the products.", "The surface without what leaves was built afresh from the undisturbed layer, which gave a lower form than the search's own. No path to that form was searched.", "The search drew one of the face's own Cu atoms 2.3 Å up, and the energies include that. No barrier to that was calculated.", "The search drew one of the face's own Cu atoms 2.1 Å up in the products, and the energies include that. No barrier to that was calculated."]}}, "log10_rate_of_the_fastest_reaction_per_site_per_second": {"r²SCAN+rVV10": [-24.9, -20.9, -18.1], "rev-vdW-DF2": [-22.5, -19.0, -16.5], "optB88-vdW": [-17.5, -14.9, -13.1], "spread": [7.4, 6.0, 5.0]}}, "SiO₂": "It wasn't calculated, since this layer isn't shown to stay at any of these temperatures, by any of the methods."}, "precursor_on_a_layer_with_one_molecule_missing": {"SiO₂": "It wasn't calculated, since this layer isn't shown to stay at any of these temperatures, by any of the methods."}, "run_times": {"about": "Measured hours of all the calculations that this pair draws on, most of which other records share. A card is a GPU.", "programs": ["dft", "dft", "PET-MAD-S 1.6.0", "simple-dftd3 1.7"], "r²SCAN+rVV10": {"core_hours": 1728.47}, "rev-vdW-DF2": {"core_hours": 255.63}, "optB88-vdW": {"core_hours": 275.46}, "HSE06-D3(BJ)": {"core_hours": 8.21, "card_hours": 0.09}, "ωB97M-V": {"core_hours": 36.06, "card_hours": 0.15}, "searches, and other runs": {"core_hours": 886.9, "card_hours": 0.24}}}